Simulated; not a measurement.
{"formula": "Ce2Fe17H3", "space_group": "R-3m", "property": "magnetocrystalline anisotropy and orbital moments", "method": {"name": "r²SCAN with spin–orbit coupling, in the projected form, by second variation, summed by tetrahedra, without the spins' canting", "program": "dft", "known_error": "On 20 ferromagnetic metals in our tests, given their measured structures and orders, it had the measured easy direction for 16 and the anisotropy constant within a factor of two for 10, but another order can reverse its sign. r²SCAN has no unique form for spins that can tilt. On 60 random magnets with small cells, in the DFT code but with smearing, older PAW data and coarser k-meshes, the spin–orbit part in its multicollinear form, which we trust less, differed from the projected form's by a median of 21%, and had the other sign for 6."}, "notes": ["The anisotropy is for 0 K, and includes the dipolar energy. We haven't tested the orbital moments against measurements.", "The remaining notes are on the crystal's structure and ground state.", "r²SCAN leaves the 4f electron of trivalent Ce at the Fermi level, which can make an insulator a metal. A partly filled 4f shell has several states in r²SCAN, and a calculation can end in one that is up to 0.1 eV per atom above the lowest.", "r²SCAN can give a metal moments that are too large, or that the real one lacks, and can choose the wrong order.", "r²SCAN puts the magnetic metals Cr, Fe and Co too low in energy beside many of their compounds, so this crystal's energy above the hull may be too high."], "structure": {"cell": {"a": 8.666, "c": 12.399}, "sites": [["Ce", "6c", 0, 0, 0.3419], ["Fe", "6c", 0, 0, 0.0968], ["Fe", "9d", 0.5, 0, 0.5], ["Fe", "18f", 0.2817, 0, 0], ["Fe", "18h", 0.165, 0.835, 0.1766], ["H", "9e", 0.5, 0, 0]], "relaxed_in": "r²SCAN", "starting_structure": "a calculated one from the Materials Project"}, "values": {"anisotropy_constant_MJ_per_m3": -1.15, "anisotropy_energy_meV_per_magnetic_atom": -0.1, "easy_plane_at_right_angles_to": "c", "direction_is_clear_of_the_k_point_error": true, "field_that_turns_it_out_of_the_plane_T": 1.6, "spin_magnetisation_T": 1.75, "orbital_moments_μB": {"spins along c": {"Ce": -0.281, "Fe1": 0.037, "Fe2": 0.036, "Fe3": 0.043, "Fe4": 0.042}, "spins along a": {"Ce": -0.275, "Fe1": 0.043, "Fe2": 0.038, "Fe3": 0.039, "Fe4": 0.044}}}, "ground_state": {"method": "r²SCAN", "program": "dft", "energy_above_hull_meV_per_atom": 112, "magnetic_order": "ferrimagnetic"}, "notes_on_the_results": {"notes": ["In the calculated order, spins are parallel out to 2.72 Å, and opposed in all of the Ce–Fe1 pairs at 3.04 Å and in all of the Ce–Fe4 pairs at 3.12 Å. An element's sites are numbered as they come in the structure. The real crystal's pattern can be another.", "Spin–orbit coupling is added to the collinear state by second variation. In r²SCAN the spin moments within atomic spheres are Ce −0.94, Fe1 2.92, Fe2 2.69, Fe3 2.55, Fe4 2.61 μB. The magnetic atoms are taken to be those of Ce, Fe1, Fe2, Fe3 and Fe4.", "The spins lie in the plane at right angles to c. Along c they cost 0.101 meV per magnetic atom more, so K = −1.15 MJ/m³, to within about 0.08 from the k-points and how they are summed.", "In meV per magnetic atom, the energy along a less that along c is made of −0.124 from spin–orbit coupling in second variation with smearing, +0.014 from removing the smearing and +0.009 from the dipolar fields between the atoms (without a sample's shape). Half the change in each element's spin–orbit energy is Ce −0.098, Fe −0.032, H +0.000. That splits what two elements cause together equally between them, and would add up to the first part if second order were exact.", "Orbital moments are means over a site's atoms, projected on orthogonalised (Löwdin) atomic orbitals, in second variation, and positive where parallel to the atom's spin.", "As a magnet it has no easy axis, and so no magnetic hardness.", "The dipolar part is summed over the spin density of the run without spin–orbit coupling. It leaves out each atom's field on itself, taking an atom to be all the points that lie nearest to it.", "In its projected form, r²SCAN sees the spin density only along the direction that is being tested, so a tilt of the spins away from that direction has no exchange field. Symmetry lets the spins cant when they lie along some of these directions. The projected form leaves out the energy of that canting, which can exceed the whole anisotropy, and reverse its sign.", "The finest k-mesh has 4,725 points. The directions' energies are summed on it by tetrahedra, which have no smearing but converge more slowly with the k-mesh. The density, the spin and orbital moments and the elements' shares have a Gaussian smearing of 0.1 eV. The PAW data and the cutoff, of 561 eV, are the defaults of the DFT code."]}, "run_times": {"this_property": ["r²SCAN single point (22 atoms, 175 k-points, spin-polarised): 34 s on 8 vCPUs (Intel Xeon).", "NumPy and SciPy, dipolar sum over the spin density: 9 s on 8 vCPUs (Intel Xeon).", "r²SCAN single point with force-theorem magnetic anisotropy, continued from the converged state, 2 runs (22 atoms, 175 k-points, spin-polarised): 7.9 min (1,400-point k-mesh for the non-self-consistent bands) and 17 min (4,725-point k-mesh for the non-self-consistent bands) on 8 vCPUs (Intel Xeon).", "Together these used 3.4 vCPU-hours."]}}